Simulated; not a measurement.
{"formula": "Ba4SrAl5Ge", "space_group": "P-6m2", "property": "electric field gradients and quadrupole couplings", "method": {"name": "r²SCAN", "program": "dft", "known_error": "In our tests on 74 crystals, 83 quadrupole couplings of various elements lay typically 10% from the measured ones, and within 25% four times in five, though small ones can be far off."}, "notes": ["The gradients are for atoms at rest. Vzz is the tensor's principal value of largest size. A coupling is the size of eQVzz/h, for the isotope's tabulated quadrupole moment Q (Stone, IAEA, INDC(NDS)-0833, 2021). A site's number counts its element's sites in the structure's order."], "caution": "Some of these results are doubtful; see the notes after them.", "values": {"sites": {"Ba1": {"Vzz_1e21_V_per_m2": -2.18, "asymmetry": 0.0, "isotope": "137Ba", "quadrupole_coupling_size_MHz": 12.4, "highest_NQR_line_MHz": 6.21}, "Ba2": {"Vzz_1e21_V_per_m2": -3.89, "asymmetry": 0.0, "isotope": "137Ba", "quadrupole_coupling_size_MHz": 22.2, "highest_NQR_line_MHz": 11.1}, "Sr": {"Vzz_1e21_V_per_m2": -3.12, "asymmetry": 0.0, "isotope": "87Sr", "quadrupole_coupling_size_MHz": 23.0, "highest_NQR_line_MHz": 3.83}, "Al1": {"Vzz_1e21_V_per_m2": -0.82, "asymmetry": 0.0, "Vzz_axis": "along c", "isotope": "27Al", "quadrupole_coupling_size_MHz": 2.89, "highest_NQR_line_MHz": 0.867}, "Al2": {"Vzz_1e21_V_per_m2": -1.22, "asymmetry": 0.35, "Vzz_axis": "along c", "isotope": "27Al", "quadrupole_coupling_size_MHz": 4.31, "highest_NQR_line_MHz": 1.27}, "Ge": {"Vzz_1e21_V_per_m2": -1.75, "asymmetry": 0.0, "isotope": "73Ge", "quadrupole_coupling_size_MHz": 8.29, "highest_NQR_line_MHz": 1.38}}}, "structure": {"cell": {"a": 5.95, "c": 10.991}, "sites": [["Ba", "2g", 0, 0, 0.3191], ["Ba", "2h", "1/3", "2/3", 0.1966], ["Sr", "1e", "2/3", "1/3", 0], ["Al", "2i", "2/3", "1/3", 0.319], ["Al", "3k", 0.4905, 0.5095, 0.5], ["Ge", "1a", 0, 0, 0]], "relaxed_in": "r²SCAN", "starting_structure": "a calculated one from the Open Quantum Materials Database"}, "ground_state": {"method": "r²SCAN", "program": "dft", "energy_above_hull_meV_per_atom": 13, "magnetic_order": "none"}, "notes_on_the_results": {"notes": ["By Löwdin's projections, Al1's p orbital along the axis of Vzz holds 0.82 electrons, and the two across it 0.72 each on average; Al2's p orbital along the axis of Vzz holds 0.77 electrons, and the two across it 0.70 each on average. These counts move charge from anions to cations, so they compare only between sites with like neighbours, and to about 0.03 electron. In our tests an imbalance of under 0.2 electron followed the gradient poorly.", "At Ba1, Ba2, Sr and Ge, a coarser mesh of k-points may change the gradient by up to a quarter, or by 0.04 × 10²¹ V/m² where it is small."]}, "run_times": {"this_property": ["r²SCAN single point with electric field gradients (11 atoms, 726 k-points): 15 s on 16 vCPUs (AMD EPYC).", "r²SCAN single point with electric field gradients (11 atoms, 405 k-points): 24 s on 4 vCPUs (AMD EPYC).", "r²SCAN single point (11 atoms, 405 k-points): 23 s on 4 vCPUs (AMD EPYC).", "Together these used 7.1 vCPU-minutes."]}}